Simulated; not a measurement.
{"formula": "Cs3Ce2AgSe6", "space_group": "C2/m", "property": "electric field gradients and quadrupole couplings", "method": {"name": "r²SCAN+rVV10", "program": "dft", "known_error": "In our tests on 74 crystals, 83 quadrupole couplings of various elements lay typically 10% from the measured ones, and within 25% four times in five, though small ones can be far off."}, "notes": ["The gradients are for atoms at rest. Vzz is the tensor's principal value of largest size. A coupling is the size of eQVzz/h, for the isotope's tabulated quadrupole moment Q (Stone, IAEA, INDC(NDS)-0833, 2021). A site's number counts its element's sites in the structure's order.", "Spin–orbit coupling is left out, which can move the gradients at and beside Ce. In our tests it moved some heavy elements' by next to nothing, and Bi's in Bi₂Se₃ by over half.", "The remaining notes are on the crystal's structure and ground state.", "r²SCAN leaves the 4f electron of trivalent Ce at the Fermi level, which can make an insulator a metal. A partly filled 4f shell has several states in r²SCAN, and a calculation can end in one that is up to 0.1 eV per atom above the lowest.", "r²SCAN+rVV10 puts Cu's and Ag's filled d levels too high, so such a compound's gap is typically 0.6 to 1.1 eV too narrow, and can close."], "caution": "The crystal's structure or ground state is in some doubt; see the notes after the results.", "values": {"sites": {"Cs1": {"Vzz_1e21_V_per_m2": -14.7, "asymmetry": 0.18, "Vzz_axis": "at 37° to its shortest bond (to Se)", "isotope": "133Cs", "quadrupole_coupling_size_MHz": 1.22, "highest_NQR_line_MHz": 0.261}, "Cs2": {"Vzz_1e21_V_per_m2": -14.9, "asymmetry": 0.05, "Vzz_axis": "at 43° to its shortest bond (to Se)", "isotope": "133Cs", "quadrupole_coupling_size_MHz": 1.23, "highest_NQR_line_MHz": 0.264}, "Ag": {"Vzz_1e21_V_per_m2": 2.52, "asymmetry": 0.66}, "Ce": {"Vzz_1e21_V_per_m2": 3.82, "asymmetry": 0.17}, "Se1": {"Vzz_1e21_V_per_m2": 5.53, "asymmetry": 0.01}, "Se2": {"Vzz_1e21_V_per_m2": 4.49, "asymmetry": 0.15}}}, "structure": {"cell": {"a": 7.346, "b": 12.81, "c": 8.616, "beta": 106.19}, "sites": [["Cs", "2a", 0, 0, 0], ["Cs", "4g", 0, 0.3431, 0], ["Ag", "2d", 0, 0.5, 0.5], ["Ce", "4h", 0, 0.1672, 0.5], ["Se", "4i", 0.2183, 0, 0.6819], ["Se", "8j", 0.2373, 0.3251, 0.6906]], "relaxed_in": "r²SCAN+rVV10", "starting_structure": "a calculated one from the Alexandria database"}, "ground_state": {"method": "r²SCAN+rVV10", "program": "dft", "energy_above_hull_meV_per_atom": 77, "magnetic_order": "none"}, "notes_on_the_results": {"notes": ["The remaining notes are on the crystal's structure and ground state.", "Its Ce comes out tetravalent, with no moment, which is doubtful in a compound without N, O, F or Cl: in our tests Ce was trivalent in all 30 such compounds that had a gap and a measured structure, though most of their formulas ask for that. So the real crystal, if it exists, may have moments on Ce, and then a narrower gap or none, whatever the method's usual error."]}, "run_times": {"this_property": ["r²SCAN+rVV10 single point with electric field gradients (12 atoms, 100 k-points): 54 s on 16 vCPUs (Intel Xeon)."]}}